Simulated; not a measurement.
{"formula": "MgFe4B4", "space_group": "P4_2/n", "property": "orbital make-up of the electronic states", "method": {"name": "r²SCAN, with Löwdin's projections of the states", "program": "our DFT code", "known_error": "In our tests on 61 crystals, our DFT code and VASP agreed within 0.05 eV on a centre and 1 point on a share nine times in ten, but another choice of orbitals often changes a share by 10 to 60% of itself, and typically moves a centre by 0.1 eV, or by 0.3 for an early metal's d and 0.7 for a metal's p."}, "notes": ["Our DFT code projects the states on free atoms' orbitals, made orthogonal by Löwdin's method, and our own script averages over energy, so counts and shares are approximate.", "A shell's centre is the mean energy of the middle 80% of its filled states, over all its element's atoms, and its marks are the means around their 10% and 90% points. Its count includes its share of the bonds, so a formally empty shell has one too.", "Energies are from the Fermi level, and states are counted down to −12 eV, or −17 for B 2p. A shell may have gaps between its marks, so its centre is a mean and needn't be a level. Weight in a distant band can pull a mark far out, and the centre too.", "Densities of states are of both spins, and are converged to about 5%, except beside narrow peaks and in dips. Those at the Fermi level are averaged over about 0.1 eV, so beside a steep edge they take in its tail.", "The rest of the states lies in shells that aren't named, such as most elements' outer s, or in no orbital, as between the atoms. Most metals' empty p shells aren't projected on, so their neighbours' counts and shares take in part of that weight.", "The remaining notes are on the crystal's structure and ground state.", "r²SCAN puts the magnetic metals Cr, Fe and Co too low in energy beside many of their compounds, so one that has been made can seem unstable, most of all where that element is among its competing phases.", "r²SCAN can give a metal moments that are too large, or that the real one lacks, and can choose the wrong order."], "structure": {"origin_choice": 2, "cell": {"a": 6.798, "c": 3.898}, "sites": [["Mg", "2a", 0.25, 0.25, 0.25], ["Fe", "8g", 0.1193, 0.6246, 0.1293], ["B", "8g", 0.0669, 0.9278, 0.1363]], "relaxed_in": "r²SCAN", "starting_structure": "a calculated one from the Alexandria database"}, "values": {"filled_shells": {"Fe 3d": {"electrons_per_atom": 6.8, "centre_eV": -2.59, "lower_mark_eV": -5.2, "upper_mark_eV": -0.7}, "B 2p": {"electrons_per_atom": 2.8, "centre_eV": -4.34, "lower_mark_eV": -7.9, "upper_mark_eV": -1.6}}, "states_at_the_fermi_level_per_eV_per_atom": 0.19, "mean_states_per_eV_per_atom_in_ranges_from_the_fermi_level": {"−1.5 to 0 eV": 0.65, "−0.3 to 0 eV": 0.33, "0 to 0.3 eV": 0.32, "0 to 1.5 eV": 0.46}, "shares_at_the_fermi_level_percent": {"Fe 3d": 79, "B 2p": 14, "the rest": 7}, "states_at_the_fermi_level_per_eV_per_atom_of_its_element": {"Fe 3d": 0.35, "B 2p": 0.059}}, "ground_state": {"method": "r²SCAN", "program": "our DFT code", "energy_above_hull_meV_per_atom": 82, "magnetic_order": "antiferromagnetic"}, "notes_on_the_results": {"notes": ["Within 1.5 eV of the Fermi level the density of states, per eV and atom and averaged over about 0.1 eV, is highest (0.95) at −0.70 eV. Within 1.5 eV of the Fermi level it is lowest (0.19) at the Fermi level."]}, "run_times": {"this_property": ["Our DFT code, r²SCAN single point with density of states (36 atoms, 6×6×6 k-mesh, 11×11×11 k-mesh for the density of states, spin-polarised): 1.8 min on 16 vCPUs (AMD EPYC)."]}}